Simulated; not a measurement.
{"formula": "YTa2Ge2", "space_group": "I4/mmm", "property": "relaxed structure and formation energy", "method": {"name": "r²SCAN", "program": "dft", "known_error": "On alloys and other crystals with few anions or none in our tests, it missed measured formation enthalpies by 0.05 eV per atom and volumes by 1.5% on average. Its competing phases and elements may have used any of our builds. Put on one zero, their energies agreed within 0.13 meV per atom in nine of ten, but about one magnetic run in fifty ended in another state."}, "notes": ["A learned potential took the relaxation's first steps, and DFT finished it. No distortion of lower symmetry was looked for, except any that an order of spins or orbitals brings, so the crystal may be unstable against one.", "The values with spin–orbit coupling rest on a further run, with no atom moved. All the others leave it out.", "The hull is built from a list of measured and predicted phases of these elements, in the same method. Most of those were relaxed by a learned potential and then loosely by DFT, which in a few left the potential's cell as it was.", "In our tests the cohesive energies of 22 transition metals missed by 0.4 eV per atom on average, and a compound carries its elements' errors in proportion.", "The states at the Fermi level are averaged over about 0.1 eV.", "The formation energy is relative to hcp Y (ferromagnetic in r²SCAN, unlike the real metal; the moments lower that metal by about 40 meV per Y atom), bcc Ta and diamond Ge.", "Our list of phases has no other structure of this formula, so none was compared."], "structure": {"cell": {"a": 4.027, "c": 11.963}, "sites": [["Y", "2a", 0, 0, 0], ["Ta", "4d", 0, 0.5, 0.25], ["Ge", "4e", 0, 0, 0.3968]], "relaxed_in": "r²SCAN", "before_relaxation": {"source": "a calculated one from the Alexandria database", "space_group": "I4/mmm", "cell": {"a": 4.042, "c": 12.052}, "sites": [["Y", "2a", 0, 0, 0], ["Ta", "4d", 0, 0.5, 0.25], ["Ge", "4e", 0, 0, 0.3969]]}}, "values": {"formation_energy_eV_per_atom": -0.6, "energy_above_hull_meV_per_atom": 46, "cohesive_energy_eV_per_atom": 6.16, "band_gap_eV": 0.0, "states_at_fermi_level_per_eV_per_atom": 0.3, "unenhanced_sommerfeld_coefficient_mJ_per_K2_per_mol_of_atoms": 0.71, "density_g_per_cm3": 10.2, "volume_Å3_per_atom": 19.4, "magnetic_order": "none", "formation_energy_with_spin_orbit_eV_per_atom": -0.601, "band_gap_with_spin_orbit_eV": 0.0, "states_at_fermi_level_with_spin_orbit_per_eV_per_atom": 0.31, "dimensions_of_bonding": 3, "is_polar": false, "nearest_neighbours_Å": {"Ge–Ge": 2.47, "Ta–Ge": 2.67, "Y–Ge": 3.1}, "neighbours": {"Y": "8 Ge at 3.10 Å and 8 Ta at 3.61 Å", "Ta": "4 Ge at 2.67 Å, 4 Ta at 2.85 Å and 4 Y at 3.61 Å", "Ge": "1 Ge at 2.47 Å, 4 Ta at 2.67 Å and 4 Y at 3.10 Å"}, "lowest_mixture_of_other_formulas": [{"formula": "Y2Ta3Ge4", "space_group": "P2_1/c", "share_of_atoms": 0.7, "formation_energy_eV_per_atom": -0.706, "structure_is_from": "Alexandria"}, {"formula": "Ta3Ge", "space_group": "P4_2/n", "share_of_atoms": 0.222, "formation_energy_eV_per_atom": -0.329, "structure_is_from": "the Materials Project"}, {"formula": "Y4Ge3", "space_group": "I-43d", "share_of_atoms": 0.078, "formation_energy_eV_per_atom": -1.013, "structure_is_by_analogy": true}], "energy_above_that_mixture_meV_per_atom": 46}, "notes_on_the_results": {"notes": ["No lower state came from starting with parallel spins."]}, "run_times": {"relaxation_and_ground_state": ["The learned potential PET-MAD, first guess at the structure, which DFT may not use (5 atoms): 12 s on 4 vCPUs (Intel Xeon).", "r²SCAN single point, 5 runs (5 atoms): from 6 s (288 k-points, light settings) to 9 s (864 k-points) on 4 vCPUs (Intel Xeon), summing to 37 s.", "r²SCAN relaxation (5 atoms, 400 k-points, 5 steps): 10 s on 4 vCPUs (Intel Xeon).", "r²SCAN single point with band energies (5 atoms, 512 k-points, bands at 187 k-points): 9 s on 4 vCPUs (Intel Xeon).", "r²SCAN single point with density of states (5 atoms, 243 k-points, 1,944-point k-mesh for the density of states): 8 s on 4 vCPUs (Intel Xeon).", "r²SCAN+SOC single point with density of states (5 atoms, 243 k-points, 1,944-point k-mesh for the density of states): 14 s on 16 vCPUs (Intel Xeon).", "Together these used 8.8 vCPU-minutes."]}}